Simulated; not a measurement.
{"formula": "Cs3NdPm2S6", "space_group": "C2/m", "property": "effective masses", "method": {"name": "r²SCAN+rVV10 without spin–orbit coupling or phonons, as the bare bands' conductivity masses, averaged over each edge's carriers at 300 K", "program": "Our DFT code and BoltzTraP2 26.3.1", "known_error": "We have no test with 4f electrons in the core, and in our tests against HSE06 with spin–orbit coupling, r²SCAN's mean masses were 8% off for the electrons of 12 semiconductors and 13% off for the holes of nine, which were mostly too light."}, "notes": ["A carrier's mass is the harmonic mean over directions.", "The distance to the next band is the least at one k-point, among the states within 0.1 eV of the edge.", "Real 4f levels, which are left out, can lie within the gap, and then take the place of a band edge.", "Spin–orbit coupling splits a degenerate valence top, and can make the holes' density-of-states mass lighter.", "Coordinates of k are in the reciprocal axes of the conventional cell.", "The remaining notes are on the crystal's structure and ground state.", "Nd and Pm are calculated as trivalent, with their 4f electrons held in the core, so those moments and levels are left out. Their PAW files are pslibrary's, regenerated with an added f projector that was set by agreement with VASP.", "The gap in r²SCAN+rVV10 is usually too narrow, but the 4f levels that are left out, above all Pr's and Tb's, can really lie inside a wide gap, and make the real one narrower still."], "structure": {"cell": {"a": 7.25, "b": 12.557, "c": 8.405, "beta": 106.7}, "sites": [["Cs", "2a", 0, 0, 0], ["Cs", "4g", 0, 0.3336, 0], ["Nd", "2d", 0, 0.5, 0.5], ["Pm", "4h", 0, 0.1667, 0.5], ["S", "4i", 0.2275, 0, 0.6878], ["S", "8j", 0.2303, 0.3324, 0.688]], "relaxed_in": "r²SCAN+rVV10", "starting_structure": "a calculated one from the Alexandria database"}, "values": {"electron_mass_mₑ": 0.5, "electron_masses_by_direction_mₑ": {"along a": 0.46, "along b": 0.46, "normal to the ab plane": 0.6}, "electron_density_of_states_mass_mₑ": 1.2, "effective_density_of_conduction_states_at_300_K_per_cm3": 3.3e+19, "conduction_bottom_at": "zone-boundary point k = (0, 1, 0)", "distance_to_the_next_conduction_band_eV": 0.53, "hole_mass_mₑ": 1.1, "hole_masses_by_direction_mₑ": {"along b": 0.77, "along a": 0.78, "normal to the ab plane": 4.1}, "hole_density_of_states_mass_mₑ": 2.0, "effective_density_of_valence_states_at_300_K_per_cm3": 6.9e+19, "valence_top_at": "Γ", "distance_to_the_next_valence_band_eV": 0.0}, "ground_state": {"method": "r²SCAN+rVV10", "program": "our DFT code", "energy_above_hull_meV_per_atom": 3, "magnetic_order_without_4f_moments": "none"}, "notes_on_the_results": {"notes": ["Two bands meet at the valence top, to within 5 meV."]}, "run_times": {"this_property": ["Our DFT code, r²SCAN+rVV10 single point with band energies, 6 runs (12 atoms, 30 k-points): from 9 s (bands at 262 k-points) to 23 s (bands at 320 k-points) on 16 vCPUs, summing to 90 s.", "BoltzTraP2, band interpolation and Boltzmann transport (12 atoms, 9 bands, 646 irreducible k-points): 45 s on 4 vCPUs (AMD EPYC).", "Together these used 27 vCPU-minutes."]}}